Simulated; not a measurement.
{"formula": "TiW3P4", "space_group": "Pm", "property": "plasma frequency and Fermi velocity", "method": {"name": "r²SCAN", "program": "The DFT code and BoltzTraP2 26.3.1", "known_error": "In our tests on 28 metals, its plasma frequencies missed the measured ones by 13% in the median and were mostly too high, most of all in the magnets Fe and FeSn, at 1.7 and 2.6 times the measured."}, "notes": ["BoltzTraP2 interpolated the bands from 473 irreducible k-points. The sums over the Fermi surface are at 300 K, without spin–orbit coupling. The plasma frequency is Drude's, unscreened. All electrons are taken to have one mean free path λ, which isn't calculated. Correlations that make electrons heavier are left out."], "values": {"plasma_frequency_eV": 3.04, "rms_fermi_velocity_1e5_m_per_s": 3.18, "resistivity_times_mean_free_path_1e-16_ohm_m2": 18.3, "lowest_plasma_frequency_eV": 2.55, "highest_plasma_frequency_eV": 3.36, "resistivity_times_mean_free_path_along_best_axis_1e-16_ohm_m2": 16.2, "resistivity_times_mean_free_path_along_worst_axis_1e-16_ohm_m2": 23.7}, "structure": {"cell": {"a": 5.758, "b": 3.292, "c": 6.234, "beta": 90.29}, "sites": [["Ti", "1a", 0, 0, 0], ["W", "1a", 0.4951, 0, 0.1197], ["W", "1b", 0.4817, 0.5, 0.4973], ["W", "1b", 0.9788, 0.5, 0.6206], ["P", "1a", 0.1857, 0, 0.3838], ["P", "1a", 0.6843, 0, 0.7412], ["P", "1b", 0.3017, 0.5, 0.8722], ["P", "1b", 0.7936, 0.5, 0.2373]], "relaxed_in": "r²SCAN", "starting_structure": "a calculated one from the Materials Project"}, "ground_state": {"method": "r²SCAN", "program": "dft", "energy_above_hull_meV_per_atom": 34, "magnetic_order": "none"}, "notes_on_the_results": {"notes": ["The plasma frequency is 3.36 eV along b, 3.15 at 18° from the normal to the bc plane and 2.55 at 18° from c, with a root mean square of 3.04. On their own k-mesh, these sums have 0.51 states per eV and atom at the Fermi level.", "The resistivity times λ is 16.2 × 10⁻¹⁶ Ω m² at 20° from the normal to the bc plane, 16.8 along b and 23.7 at 20° from c, with a harmonic mean of 18.3."]}, "run_times": {"this_property": ["r²SCAN single point with band energies, 3 runs (8 atoms, 400 k-points): from 9 s (bands at 473 k-points) to 12 s (bands at 320 k-points) on 16 vCPUs (AMD EPYC), summing to 32 s.", "BoltzTraP2, band interpolation and Boltzmann transport, 2 runs (8 atoms, 3 bands): 3 s (168 irreducible k-points) and 3 s (473 irreducible k-points) on 4 vCPUs (Intel Xeon).", "Together these used 8.9 vCPU-minutes."]}}